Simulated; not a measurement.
{"material": "amorphous Si₅₅Ge₂₇Mg₁₈ oxide", "family": "silicate glasses and oxynitrides", "design": {"base": "Si", "second": "Mg", "second_percent": 18, "third": "Ge", "third_percent": 27, "fourth": null, "fourth_percent": 0, "nitrogen": 0}, "nominal_atomic_percent": {"Ge": 9.57, "Mg": 6.38, "O": 64.54, "Si": 19.5}, "method": "The learned potential PET-MAD-S 1.6 cooled 6 melts of about 100 atoms (starting temperature 3700 to 4100 K) at 80 to 90 K/ps, with its pressure corrected to DFT's, to 45% of their starting temperature, and then to 300 K in a few ps. r²SCAN+rVV10 then relaxed each glass's atoms and volume at 0 K. Springs kept the hot anions from pairing. So fast a quench leaves more disorder than a real glass has, and the composition may really crystallise or unmix. VASP then calculated the cells in r²SCAN+rVV10 at one k-point, without spin. A cell counts as relaxed if no force is over 0.15 eV/Å. A learned potential proposes how the ions follow a strain or a field, and directions in which it slides are pinned. That can leave one cell's modulus a fifth too high. The moduli are Voigt's averages, an upper bound. Neighbours are counted within 1.32 times the cation's usual distance to its three nearest anions, and their means are over the cations. The mean bond length averages each kind of bond's median. The formation energy is from the elements' crystals and molecules, whose runs had their own cutoff and k-meshes, with no correction. The electrons' responses are plain r²SCAN's. The spectrum is of independent electrons on a finer mesh, with the empty bands raised by HSE06's shift. Tauc's line is fitted where α is 30,000 to 200,000 per cm, and no gap is given where it ends well below the cells' lowest transitions. The index is at 633 nm, from ε∞ in a finite field, with that spectrum's dispersion.", "check_against_measurements": {"summary": "Against measurements on dense films and bulk glasses of oxides and oxynitrides, this method's mean error, and its root-mean-square error in a change, were: density 1% low and 5% (45 cases); Young's modulus 18% low and 21% (29 cases); index 1% high and 3% (34 cases); dielectric constant κ 3% low and 37% (76 cases); Tauc gap 13% low and 23% (31 cases, and 1 with no value). Over amorphous materials of all sorts, they were 1% high and 2% for 50 bond lengths, and 1% high and 13% for 53 coordination numbers. No formation energy or thermal conductivity was compared.", "properties": {"density": {"bar": "met", "least_change_taken_as_resolved": "12%"}, "Young's modulus": {"bar": "missed, with an error in a change of 21% (23% among films), against a bar of 11% and 64% for predicting no change", "least_change_taken_as_resolved": "26%"}, "refractive index": {"bar": "missed, with an error in a change of 4.1% among films, against a bar of 3.5% and 19% for predicting no change", "least_change_taken_as_resolved": "7%"}, "dielectric constant κ": {"bar": "missed, with an error in a change of 37% (45% among films), against a bar of 15% and 90% for predicting no change", "least_change_taken_as_resolved": "57%"}, "Tauc gap": {"bar": "missed, with an error in a change of 23%, against a bar of 9% and 39% for predicting no change", "least_change_taken_as_resolved": "26%"}, "mean bond length": {"bar": "missed, with an error in a change of 2.7% among films, against a bar of 2% and 22% for predicting no change", "least_change_taken_as_resolved": "4%"}, "mean coordination number": {"bar": "missed, with an error in a change of 13% (15% among films), against a bar of 10% and 69% for predicting no change", "least_change_taken_as_resolved": "17%"}}}, "density_g_per_cm3": {"mean": 2.906, "standard_error": 0.032, "cells": 6}, "youngs_modulus_gpa": {"mean": 66.475, "standard_error": 1.805, "cells": 6}, "refractive_index": {"mean": 1.567, "standard_error": 0.008, "cells": 4}, "static_dielectric_constant": {"mean": 5.836, "standard_error": 0.214, "cells": 4}, "tauc_gap_ev": {"mean": 5.2, "standard_error": 0.129, "cells": 4}, "mean_coordination": {"mean": 4.131, "standard_error": 0.023, "cells": 6}, "mean_bond_length_angstrom": {"mean": 1.734, "standard_error": 0.001, "cells": 6}, "formation_energy_ev_per_atom": {"mean": -2.598, "standard_error": 0.005, "cells": 6}, "reuss_lower_bound_on_youngs_modulus_gpa": 59.454, "neighbours": {"Ge": {"O": {"number": 4.172, "median_distance_angstrom": 1.758}}, "Mg": {"O": {"number": 4.447, "median_distance_angstrom": 2.012}}, "O": {"Ge": {"number": 0.624, "median_distance_angstrom": 1.758}, "Mg": {"number": 0.436, "median_distance_angstrom": 2.012}, "Si": {"number": 1.209, "median_distance_angstrom": 1.621}}, "Si": {"O": {"number": 4.009, "median_distance_angstrom": 1.621}}}, "spectrum": {"note": "Near and below the gap it includes the defect states that so fast a quench leaves.", "photon_energy_ev": [4.2, 4.7, 5.2, 5.7, 6.2, 6.7, 7.2, 7.7, 8.2], "epsilon_2": [0.0, 0.002, 0.036, 0.075, 0.126, 0.3, 0.481, 0.635, 0.799]}, "notes_on_the_results": {"remarks": ["HSE06's highest filled and lowest empty levels at Γ, which may be a defect's, lie 4.93, 4.55, 4.71, 4.78 eV apart in the cells. It puts the six levels on each side of the gap 1.29 eV further apart, on average, than r²SCAN does.", "Tauc's line is fitted to the cells' mean r²SCAN spectrum of independent electrons, raised by that much, where α is 30,000 to 200,000 cm⁻¹. α first reaches 10,000 cm⁻¹ at 5.65 eV and 100,000 cm⁻¹ at 7.25 eV.", "The cells' own indices are 1.568, 1.575, 1.580, 1.545, and those cells' mean density is 2.905 g/cm³."]}, "run_times": ["melt and quench on the learned potential PET-MAD-S 1.6 (with VASP's single points, to correct its pressure), 6 runs (98 to 102 atoms): 6,902 to 11,132 s each on 4 vCPUs (AMD EPYC).", "r²SCAN+rVV10 relaxation in VASP, 6 runs (98 to 102 atoms): 479 to 1,460 s each on 16 vCPUs (AMD EPYC, Intel Xeon).", "r²SCAN response to a field in VASP, 4 runs (98 to 102 atoms): 906 to 2,189 s each on 16 vCPUs (AMD EPYC, Intel Xeon).", "r²SCAN response to a field in VASP (again, by damped steps, as the Born charges had missed their sum rule), 3 runs (98 to 102 atoms): 2,632 to 3,063 s each on 16 vCPUs (AMD EPYC).", "r²SCAN+rVV10 force constants in VASP, 4 runs (98 to 102 atoms): 836 to 1,601 s each on 16 vCPUs (AMD EPYC, Intel Xeon).", "r²SCAN+rVV10 elastic constants in VASP, 6 runs (98 to 102 atoms): 1,424 to 2,172 s each on 16 vCPUs (AMD EPYC, Intel Xeon).", "HSE06 levels in VASP, 4 runs (98 to 102 atoms): 235 to 286 s each on 16 vCPUs (AMD EPYC, Intel Xeon).", "r²SCAN optical spectrum in VASP, 4 runs (98 to 102 atoms): 385 to 929 s each on 16 vCPUs (AMD EPYC, Intel Xeon)."]}